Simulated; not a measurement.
{"formula": "HfVIr", "space_group": "Imma", "property": "relaxed structure and formation energy", "method": {"name": "r²SCAN", "program": "our DFT code", "known_error": "On alloys and other crystals with few anions or none in our tests, it missed measured formation enthalpies by 0.05 eV per atom and volumes by 1.5% on average. Its competing phases and elements may have used any of our builds. Put on one zero, their energies agreed within 0.13 meV per atom in nine of ten, but about one magnetic run in fifty ended in another state."}, "notes": ["A learned potential took the relaxation's first steps, and DFT finished it. No distortion of lower symmetry was looked for, except any that an order of spins or orbitals brings, so the crystal may be unstable against one.", "The values with spin–orbit coupling rest on a further run, with no atom moved. All the others leave it out. In our tests on six compounds, our DFT code and VASP differed by 0.01 eV per atom on average in the coupling's effect on the formation energy.", "The hull is built from a list of measured and predicted phases of these elements, in the same method. Most of those were relaxed by a learned potential and then loosely by DFT, which in a few left the potential's cell as it was.", "In our tests the cohesive energies of 22 transition metals missed by 0.4 eV per atom on average, and a compound carries its elements' errors in proportion.", "The states at the Fermi level are averaged over about 0.1 eV.", "The formation energy is relative to hcp Hf, bcc V and fcc Ir.", "Our list of phases has no other structure of this formula, so none was compared."], "values": {"formation_energy_eV_per_atom": -0.775, "energy_above_hull_meV_per_atom": 0, "cohesive_energy_eV_per_atom": 6.83, "band_gap_eV": 0.0, "states_at_fermi_level_per_eV_per_atom": 0.58, "unenhanced_sommerfeld_coefficient_mJ_per_K2_per_mol_of_atoms": 1.36, "density_g_per_cm3": 14.48, "volume_Å3_per_atom": 16.12, "magnetic_order": "none", "formation_energy_with_spin_orbit_eV_per_atom": -0.79, "band_gap_with_spin_orbit_eV": 0.0, "states_at_fermi_level_with_spin_orbit_per_eV_per_atom": 0.57, "dimensions_of_bonding": 3, "is_polar": false, "nearest_neighbours_Å": {"V–V": 2.48, "V–Ir": 2.57, "Hf–V": 2.95}, "neighbours": {"Hf": "6 V (2 at 2.95 and 4 at 3.12 Å), 6 Ir (4 at 2.96 and 2 at 3.04 Å) and 4 Hf (2 at 3.09 and 2 at 3.23 Å)", "V": "2 V at 2.48 Å, 4 Ir at 2.57 Å and 6 Hf (2 at 2.95 and 4 at 3.12 Å) [icosahedron]", "Ir": "4 V at 2.57 Å, 2 Ir at 2.71 Å and 6 Hf (4 at 2.96 and 2 at 3.04 Å) [icosahedron]"}, "lowest_mixture_of_other_formulas": [{"formula": "HfIr", "space_group": "Cmcm", "share_of_atoms": 0.444, "formation_energy_eV_per_atom": -1.053, "structure_is_by_analogy": true}, {"formula": "Hf2V3Ir", "space_group": "R-3m", "share_of_atoms": 0.333, "formation_energy_eV_per_atom": -0.52, "structure_is_from": "Alexandria"}, {"formula": "V3Ir", "space_group": "Pm-3n", "share_of_atoms": 0.222, "formation_energy_eV_per_atom": -0.563, "structure_is_from": "the Materials Project"}], "energy_above_that_mixture_meV_per_atom": -8}, "structure": {"cell": {"a": 4.951, "b": 5.421, "c": 7.206}, "sites": [["Hf", "4e", 0, 0.25, 0.6221], ["V", "4c", 0.25, 0.25, 0.25], ["Ir", "4a", 0, 0, 0]], "relaxed_in": "r²SCAN", "before_relaxation": {"source": "a calculated one, made by putting other elements into a structure from the Materials Project or the Crystallography Open Database and relaxing it with the learned potential PET-OMat", "space_group": "Imma", "cell": {"a": 4.973, "b": 5.433, "c": 7.26}, "sites": [["Hf", "4e", 0, 0.25, 0.6217], ["V", "4c", 0.25, 0.25, 0.25], ["Ir", "4a", 0, 0, 0]]}}, "notes_on_the_results": {"notes": ["The relaxed crystal is itself among the listed phases, one from Alexandria.", "No lower state came from starting with parallel or opposed spins."]}, "run_times": {"relaxation_and_ground_state": ["The learned potential PET-OMat, first guess at the structure, which DFT may not use (6 atoms): 7 s on 4 vCPUs (AMD EPYC).", "Our DFT code, r²SCAN single point, 10 runs: from 8 s (6 atoms, 7×7×7 k-mesh, light settings) to 37 s (12 atoms, 192 k-points, spin-polarised, light settings) on 4 vCPUs (AMD EPYC), summing to 3.2 min.", "Our DFT code, r²SCAN single point, 2 runs (12 atoms, 192 k-points, spin-polarised, light settings): 16 to 20 s each on 16 vCPUs (AMD EPYC).", "Our DFT code, r²SCAN relaxation (6 atoms, 384 k-points, 5 steps): 20 s on 4 vCPUs (AMD EPYC).", "Our DFT code, r²SCAN single point with band energies (6 atoms, 8×8×8 k-mesh, bands at 371 k-points): 10 s on 16 vCPUs (AMD EPYC).", "Our DFT code, r²SCAN single point with density of states (6 atoms, 192 k-points, 1,536-point k-mesh for the density of states): 28 s on 4 vCPUs (AMD EPYC).", "Our DFT code, r²SCAN+SOC single point with density of states (6 atoms, 192 k-points, 1,536-point k-mesh for the density of states): 20 s on 16 vCPUs (AMD EPYC).", "Together these used 34 vCPU-minutes."]}}